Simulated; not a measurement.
{"formula": "FeN2Se2", "space_group": "C2/m", "property": "optical response and colour of a metal", "method": {"name": "r²SCAN+rVV10", "program": "dft", "known_error": "In our tests on 21 metals, its reflectance near 633 nm missed the measured one by 4 percentage points in the median, but by 19 to 28 in copper, TiN and AuAl₂, and in an earlier test by 38 in VN."}, "notes": ["The spectrum is that of independent particles, without local fields or spin–orbit coupling. The free electrons' damping isn't calculated, but taken as 0.1 eV. The transitions between bands are smeared by 0.1 eV, and their lifetimes, which would smooth peaks and dips, are left out.", "A reflectance is a flat surface's at normal incidence, and the colour is that of its mirror reflection in daylight. They and ε are means over polarisations. The film is free-standing and has that mean ε, and the sunlight is AM1.5G. The sphere is far smaller than the wavelength, and a value for a range is a mean over photon energy. The dip is the lowest clear local minimum from 390 to 750 nm, and its place is only rough.", "These are the figures of the magnetic order that is given, and can change much with that order. The plasma energy and colour can be far off if the moments are false. Local fields would change ε most for light polarised perpendicular to its layers.", "The lowest plasmon is taken as the first energy at which ε₁ rises through zero with an ε₂ under 2, or under 5 if that zero is sharp. The strongest peak of energy loss can lie far higher. Over 8 eV ε₁ often grazes zero, so the plasmon can be many eV wide, and another zero could have counted. Its energy hasn't been tested against measurement.", "The remaining notes are on the crystal's structure and ground state.", "r²SCAN+rVV10 can give a metal moments that are too large, or that the real one lacks, and can choose the wrong order."], "caution": "The crystal's structure or ground state is in some doubt; see the notes after the results.", "structure": {"cell": {"a": 6.001, "b": 3.35, "c": 9.908, "beta": 95.04}, "sites": [["Fe", "2a", 0, 0, 0], ["N", "4i", -0.038, 0, 0.5482], ["Se", "4i", 0.3094, 0, 0.8588]], "relaxed_in": "r²SCAN+rVV10", "starting_structure": "a calculated one from the Alexandria database"}, "values": {"unscreened_plasma_energy_of_free_electrons_eV": 1.86, "least_unscreened_plasma_energy_over_polarisations_eV": 0.03, "polarisation_of_plasmon_and_onset": "in the direction in which the crystal conducts best", "lowest_plasmon_eV": 16.68, "interband_onset_eV": null, "reflectance_percent": {"450 nm": 34, "550 nm": 26, "633 nm": 36, "650 nm": 37}, "permittivity_at_633_nm": {"ε1": 2.4, "ε2": 7.9}, "dip_in_reflectance": {"wavelength_nm": 540, "reflectance_percent": 26}, "interband_ε2": {"0.5 eV": 8.0, "0.75 eV": 8.3, "1 eV": 13, "1.25 eV": 8.5, "1.5 eV": 9.7, "2 eV": 7.4, "3 eV": 6.5, "5 eV": 3.0}, "colour_CIELAB": {"L*": 61, "a*": 11, "b*": -5, "C*": 12}, "sunlight_absorbed_by_an_opaque_piece_percent": 65, "daylight_through_a_10_nm_film_percent": 55, "width_of_hyperbolic_range_eV": 0.27, "absorption_of_a_small_sphere_in_water_um2_per_um3": {"400 to 700 nm": 17, "700 to 1350 nm": 5.8}, "mean_interband_ε2_from_800_to_2500_nm": 9.5}, "ground_state": {"method": "r²SCAN+rVV10", "program": "dft", "energy_above_hull_meV_per_atom": 75, "magnetic_order": "ferromagnetic", "kind_of_order_is_decided_in_this_method": false}, "notes_on_the_results": {"notes": ["The free electrons' plasma energy is 1.86 eV (2.5 along a, 2.0 along b and 0.0 perpendicular to the ab plane). The plasmon is given for light polarised in the direction in which the crystal conducts best. That polarisation's ε₁ first rises through zero at 0.71 eV, but with an ε₂ of 6.6 that is too damped to count as a plasmon. The lowest zero that is sharp, or has little loss, is the plasmon at 16.68 eV.", "Up to 8 eV, the mean ε₂ of the transitions between bands has 5 peaks, of which the lowest in energy and the most prominent are 14 at 1.0 eV, 11 at 1.6 eV, 8.3 at 2.7 eV and 4.3 at 5.6 eV. For light polarised in the direction in which the crystal conducts best, the ε₂ of the transitions between bands is already over 1 at 0.3 eV, the lowest energy that is looked at, so no onset is given. A clear window, in which it stays under 1 just above the plasmon, is looked for only where the plasmon lies under 5 eV.", "At 633 nm, by axis, ε is −0.14 + 9.8i at 3° from a, 0.28 + 9.3i along b and 7.0 + 4.6i nearly perpendicular to the ab plane. Depending on the polarisation, the reflectance runs from 26 to 42%, a contrast of 17 points by the unrounded values.", "Between 0.5 and 5 eV, a small sphere of it in water absorbs with its most prominent peak at 4.40 eV, where its cross-section for each volume is 85 μm² per μm³ and ε is −1.9 + 3.1i for the polarisation that absorbs most. The sphere's plasmon needs ε₁ near −3.5 and a small ε₂.", "From 0.3 eV, the lowest energy that is looked at, to 0.57 eV the crystal is hyperbolic: ε₁ is negative for one polarisation and positive for another, and in both larger in size than ε₂. The loss matters least at 0.48 eV, where ε is −20 + 18i along a and 7.1 + 0.03i perpendicular to the ab plane. Its upper end is set by the negative ε₁, and just beyond it ε is −10 + 11i along a.", "The remaining notes are on the crystal's structure and ground state.", "The magnetic order is undecided, since the lowest states are too close to rank with confidence."]}, "run_times": {"this_property": ["r²SCAN+rVV10 single point with independent-particle optics (5 atoms, 1,024 k-points, 65 bands, k·p interpolation between the k-points, spin-polarised): 63 s on 16 vCPUs (AMD EPYC)."]}}